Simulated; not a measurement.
{"material": "amorphous Al₃₅Si₃₅K₂₅Sr₅ oxide", "nominal_atomic_percent": {"Al": 14.58, "K": 10.42, "O": 58.33, "Si": 14.58, "Sr": 2.08}, "how_its_cells_were_made": "The learned potential PET-MAD-S 1.6 cooled 6 melts of about 97 atoms (starting temperature 3800 to 4400 K) at 83 to 97 K/ps, with its pressure corrected to DFT's, to 45% of their starting temperature, and then to 300 K in a few ps. VASP, in r²SCAN+rVV10 without spin, then relaxed each glass's atoms and volume at 0 K. Springs kept the hot anions from pairing. So fast a quench leaves more disorder than a real glass has, and the composition may really crystallise or unmix.", "cell": "Number 1 of 6. One cell's values scatter about the glass's.", "atoms_in_the_cell": {"Al": 15, "K": 11, "O": 60, "Si": 15, "Sr": 2}, "structure": {"method": "A learned potential's quench, last relaxed in r²SCAN+rVV10 by our DFT code.", "cubic_cell_side_angstrom": 11.657, "positions_angstrom": {"Al": [[9.76, 2.9, 2.85], [0.94, 7.79, 5.29], [10.21, 7.04, 0.39], [8.31, 4.6, 0.51], [0.79, 6.57, 2.26], [0.36, 10.73, 10.33], [1.28, 1.09, 8.19], [11.34, 4.09, 0.61], [7.19, 11.55, 7.78], [9.06, 11.37, 2.83], [3.73, 9.43, 5.03], [9.91, 3.93, 5.18], [0.62, 10.1, 7.33], [1.16, 10.74, 1.06], [11.03, 6.0, 7.1]], "K": [[8.59, 6.78, 3.77], [3.09, 7.2, 7.85], [2.84, 3.52, 6.41], [0.49, 0.76, 4.48], [6.19, 4.12, 4.09], [5.58, 0.86, 5.04], [3.53, 2.69, 1.46], [3.79, 0.55, 10.43], [8.26, 5.52, 8.79], [9.12, 1.21, 11.31], [7.97, 8.93, 11.59]], "O": [[0.88, 6.46, 6.4], [6.08, 1.19, 7.81], [11.17, 3.58, 3.84], [2.12, 2.83, 3.97], [5.52, 2.02, 11.32], [5.81, 3.55, 9.03], [7.92, 3.02, 7.56], [6.82, 10.42, 6.48], [10.11, 2.52, 6.19], [3.68, 9.93, 3.36], [0.03, 9.15, 6.0], [10.22, 8.22, 1.7], [5.99, 8.35, 7.82], [7.55, 11.2, 3.8], [11.49, 3.63, 10.63], [10.02, 10.03, 3.57], [4.18, 9.31, 0.88], [7.16, 10.44, 9.15], [7.85, 8.12, 5.84], [2.99, 0.8, 7.79], [10.13, 2.3, 8.84], [3.87, 10.84, 5.99], [1.73, 7.45, 1.06], [3.36, 7.68, 10.68], [5.42, 11.37, 2.07], [2.61, 8.13, 5.0], [5.23, 4.64, 11.32], [2.28, 9.79, 7.75], [11.47, 9.66, 8.96], [0.69, 9.93, 2.48], [5.49, 3.34, 6.38], [9.89, 1.2, 2.77], [1.02, 2.81, 8.31], [7.65, 3.62, 10.9], [8.05, 10.94, 1.43], [6.5, 8.96, 2.51], [9.68, 3.66, 1.23], [5.23, 8.52, 5.3], [4.52, 5.21, 2.27], [10.33, 8.17, 10.72], [11.38, 11.26, 0.21], [1.22, 0.38, 9.74], [10.49, 7.37, 8.13], [8.66, 3.66, 3.96], [0.96, 7.43, 9.93], [0.1, 7.7, 3.6], [4.58, 10.45, 8.61], [2.77, 11.46, 1.36], [7.02, 5.05, 1.62], [5.68, 8.78, 10.39], [5.43, 7.03, 0.65], [0.86, 3.37, 1.66], [1.45, 5.37, 3.27], [10.94, 4.78, 8.35], [1.54, 9.62, 11.26], [11.35, 5.84, 1.04], [0.34, 0.12, 7.06], [9.92, 5.5, 5.86], [8.86, 6.12, 11.58], [8.8, 0.5, 7.41]], "Si": [[1.85, 8.0, 11.2], [6.26, 2.8, 7.65], [11.36, 3.41, 9.04], [4.67, 8.19, 11.49], [3.43, 10.94, 7.53], [6.05, 3.34, 10.65], [5.86, 9.51, 8.96], [9.26, 2.07, 7.47], [4.0, 10.57, 1.94], [5.53, 5.4, 1.06], [11.06, 9.03, 2.81], [6.81, 10.52, 2.47], [6.5, 8.81, 6.27], [11.18, 8.06, 9.38], [1.09, 3.77, 3.24]], "Sr": [[9.32, 10.01, 5.92], [4.51, 7.52, 3.04]]}}, "density": {"method": "The volume that VASP's r²SCAN+rVV10 gave after the learned potential's quench.", "known_error": "It was 4% from the measured density (root mean square) in 45 oxide glasses and dense films.", "g_per_cm3": 2.51}, "thermal_conductivity": {"method": "Calculated by the harmonic theory of Allen and Feldman, in r²SCAN+rVV10 without spin, by our plane-wave PAW DFT code. That relaxed the cell's atoms again at its volume, to 0.003 eV/Å, and found its force constants by perturbation theory, at 500 eV and Γ. They were interpolated to 4×4×4 wavevectors, with the long-ranged forces of the Born charges. A mode's diffusivity sums its couplings to the others by the heat flux, and we gave that sum's delta function a Gaussian's standard deviation of 1.2 meV, which is four spacings of the lower half of the modes. The modes have Bose–Einstein statistics, and the structure is frozen at every temperature. Anharmonicity, the long free paths of sound waves, any electrons' heat and a film's interfaces are left out.", "known_error": "It usually reads low, and it failed its check on films. For about 55 bulk oxide glasses at room temperature, it gave a median 0.8 of the measured value, and 0.65 to 1.1 for eight in ten. About a quarter of those were measured as diffusivities, which we multiplied by our own heat capacities. For 19 oxide and nitride films the median was 0.8 too, but that range was 0.5 to 1.6, and it predicted the changes between one laboratory's films no better than assuming none. In–Zn and In–Ga–Zn oxides read 0.45 to 0.75, and no oxide of Hf or Zr could be checked. Other temperatures are nearly unchecked, and the cold values can be much lower still, as Si₃N₄'s was at 100 K.", "at_300_k_w_per_m_k": 0.685, "along_x_y_and_z_at_300_k_w_per_m_k": [0.631, 0.646, 0.777], "by_temperature_w_per_m_k": {"100 K": 0.38, "150 K": 0.5, "200 K": 0.582, "250 K": 0.641, "300 K": 0.685, "400 K": 0.744, "500 K": 0.78, "600 K": 0.803}}, "dielectric_response": {"method": "Perturbation theory in r²SCAN+rVV10 by our DFT code, on a shifted 2×2×2 mesh, with the ions' part from the harmonic modes at Γ. One soft mode can dominate that part in a cell.", "known_error": "These weren't themselves checked against measurements. In 356 oxide cells both constants were a median 2% above those of a method in VASP, whose static constant erred by about 25% against measured oxides. That one was 1.6 to 1.8 times too high for five of nine films with much La or Zr, and only 0.4 to 0.6 of the four highest measured constants, those of Nb₂O₅, SrTa₂O₆, LaLuO₃ and a bismuth borate.", "electronic_dielectric_constant": 2.31, "static_dielectric_constant": 7.04, "mean_born_charges_e": {"Al": 2.47, "K": 1.18, "O": -1.66, "Si": 2.97, "Sr": 2.36}}, "run_times": ["r²SCAN+rVV10 relaxation, perturbation theory with a field and Allen–Feldman sums in our DFT code (103 atoms): 544 s on 16 vCPUs (AMD EPYC)."]}